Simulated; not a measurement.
{"formula": "LaNd3O6", "space_group": "R-3", "property": "band gap", "method": {"name": "HSE06, without phonons or spin–orbit coupling", "program": "our DFT code", "known_error": "In our tests on crystals other than halides to which it gave 4 to 6 eV, HSE06 missed 14 measured band gaps by 0.4 eV on average, nearly always too narrow, and 28 edges of absorption by as much, either way."}, "notes": ["Real 4f levels can lie within the gap, and absorb light below it.", "The remaining notes are on the crystal's structure and ground state.", "Nd is calculated as trivalent, with its 4f electrons held in the core, so their moment and levels are left out. Its PAW file is pslibrary's, regenerated with an added f projector that was set by agreement with VASP."], "structure": {"cell": {"a": 10.102, "c": 11.939}, "sites": [["La", "3a", 0, 0, 0], ["La", "3b", 0, 0, 0.5], ["Nd", "18f", 0.0365, 0.2646, 0.212], ["O", "18f", 0.0257, 0.223, 0.4045], ["O", "18f", 0.0282, 0.1869, 0.8653]], "relaxed_in": "r²SCAN", "starting_structure": "a calculated one from the Alexandria database"}, "values": {"band_gap_eV": 5.01, "gap_type": "direct", "valence_top_at": "Γ", "conduction_bottom_at": "Γ", "least_direct_gap_eV": 5.01}, "ground_state": {"method": "r²SCAN", "program": "our DFT code", "energy_above_hull_meV_per_atom": 35, "band_gap_eV": 4.05, "magnetic_order_without_4f_moments": "none"}, "run_times": {"this_property": ["Our DFT code, HSE06 single point with band energies (20 atoms, 3×3×3 k-mesh, bands at 4 k-points): 1.9 min on 16 vCPUs (AMD EPYC)."]}}